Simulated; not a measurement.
{"formula": "As2O3", "space_group": "P2_1", "property": "piezoelectric response", "method": {"name": "r²SCAN+rVV10, from the Berry phases and stresses of strained cells, the Born charges and the vibrations at Γ, at 0 K, with the response to a field in r²SCAN", "program": "dft", "known_error": "In our tests of r²SCAN on three crystals like wurtzite, d₃₃ was 2 to 20% from the measured one, and a soft crystal's coefficients, or those whose electrons' and atoms' parts largely cancel, can be much further off."}, "notes": ["The coefficients are the independent ones of one domain, in Voigt's notation, with x along a and y in the plane of a and b. e is for a held strain, and d for a free crystal. Both change sign in the inverted crystal.", "The remaining notes are on the crystal's structure and ground state.", "The gap in r²SCAN+rVV10 is typically 20 to 30% too narrow, by our tests."], "caution": "The crystal's structure or ground state is in some doubt; see the notes after the results.", "values": {"largest_longitudinal_e_C_per_m2": 0.43, "largest_longitudinal_d_pC_per_N": 9.2, "largest_shear_d_pC_per_N": 11.5, "size_of_hydrostatic_d_pC_per_N": 4.6, "largest_longitudinal_g_mV_m_per_N": 125, "largest_thickness_coupling_k2_percent": 4.7, "largest_shear_thickness_coupling_k2_percent": 2.5, "largest_clamped_film_e31f_C_per_m2": 0.2, "largest_harvesting_figure_GPa": 0.62, "e_C_per_m2": {"e14": -0.03, "e16": -0.02, "e21": 0.01, "e22": 0.43, "e23": -0.03, "e25": -0.02, "e34": 0.0, "e36": -0.04}, "d_pC_per_N": {"d14": -3.8, "d16": -0.2, "d21": -2.0, "d22": 9.2, "d23": -2.6, "d25": -5.3, "d34": 0.5, "d36": -1.8}, "elastic_constants_GPa": {"C11": 59.2, "C12": 15.6, "C13": 17.7, "C22": 52.1, "C23": 4.5, "C33": 22.1, "C44": 8.7, "C55": 12.1, "C66": 25.8, "C15": -5.3, "C25": 2.4, "C35": -3.2, "C46": 2.5}}, "structure": {"cell": {"a": 8.213, "b": 4.505, "c": 8.839, "beta": 102.72}, "sites": [["As", "2a", 0.0805, -0.0198, 0.1238], ["As", "2a", 0.1321, 0.4247, 0.5623], ["As", "2a", 0.368, 1.116, 0.9393], ["As", "2a", 0.4197, 0.5, 0.376], ["O", "2a", 0.0462, 0.7974, 0.9373], ["O", "2a", 0.0733, 0.8062, 0.5356], ["O", "2a", 0.2182, 0.3738, 0.3923], ["O", "2a", 0.2785, 0.1236, 0.1088], ["O", "2a", 0.4601, 0.6737, 0.5658], ["O", "2a", 0.4296, 0.4973, 0.9553]], "relaxed_in": "r²SCAN+rVV10", "starting_structure": "a calculated one from the Materials Project"}, "ground_state": {"method": "r²SCAN+rVV10", "program": "dft", "energy_above_hull_meV_per_atom": 11, "magnetic_order": "none"}, "notes_on_the_results": {"notes": ["The longitudinal e is largest in size along b, at +0.43 C/m². Of that, −0.34 comes from the electrons with the atoms held, and +0.77 from the atoms' shifts, to which the vibration at 478 cm⁻¹ (71% O and 29% As, by kinetic energy) gives +0.41.", "A plate's most nearly longitudinal thickness vibration has a coupling k² of up to 4.7%, with the plate's normal along b. Along it, the static permittivity with the cell held is 7.9, and the stiffness against stretching is 52 GPa. A shear thickness vibration's k² is up to 2.5%, with the normal along (x, y, z) = (0.43, 0.82, 0.39). Its motion is along (x, y, z) = (0.82, −0.56, 0.13), with an e of 0.17 C/m² in size and a stiffness at zero field of 17.6 GPa. The static permittivity along that normal is 7.5.", "In a film that its substrate holds in the plane, the transverse coefficient e₃₁,f, which is the charge on its faces for a stretch in the plane, is up to 0.20 C/m² in size, with the film's normal along (x, y, z) = (0.75, 0.53, 0.39). With that normal, e₃₁,f is +0.20 C/m² for a stretch along (x, y, z) = (−0.51, 0.84, −0.16), against +0.01 for one across that. Of the +0.20, −0.11 comes from the electrons with the atoms held, and +0.31 from the atoms' shifts, to which the vibration at 478 cm⁻¹ (71% O and 29% As, by kinetic energy) gives +0.17. The harvesting figure e₃₁,f²/ε is up to 0.62 GPa, with the normal along (x, y, z) = (0.67, 0.50, 0.54), where the film's relative permittivity is 7.1.", "In size, the largest longitudinal d is 9.2 pC/N, along b. The largest voltage coefficient g of a plate with electrodes on its faces, which is d over the free crystal's permittivity, both along its normal, is 125 mV m/N, along b. The largest shear coefficient of any cut is 11.5 pC/N in size, with the field along (x, y, z) = (0.40, 0.83, 0.39), and the shear in a plane that contains the field. The hydrostatic coefficient, which is the polarisation that an equal pressure on all sides gives, is 4.6 pC/N in size. For a field along the polar axis, in whichever sense gives the larger result, the least of the three principal strain coefficients is −5.0 pC/N.", "The remaining notes are on the crystal's structure and ground state.", "The crystal's relaxation moved far from the starting structure.", "The crystal lies 11 meV per atom above another structure of this formula, a measured one (COD 9009693) in space group P2_1/c."]}, "run_times": {"this_property": ["r²SCAN+rVV10 finite-difference Γ-point phonons with their ground state (20 atoms, 32 k-points): 2.4 min on 16 vCPUs (AMD EPYC).", "r²SCAN DFPT permittivity and Born charges with their ground state (20 atoms, 32 k-points, further k-points of its own for the field's response): 34 s on 4 vCPUs (Intel Xeon 6975P-C).", "r²SCAN+rVV10 single point with Berry-phase polarisation, 5 runs (20 atoms, 54 k-points): 28 to 32 s each on 4 vCPUs, summing to 2.5 min.", "r²SCAN+rVV10 single point with Berry-phase polarisation, 4 runs (20 atoms, 54 k-points): 10 to 27 s each on 16 vCPUs, summing to 67 s.", "Together these used 68 vCPU-minutes."]}}